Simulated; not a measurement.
{"fragment": "Ta(HBr)NBr2", "formula": "TaHNBr3", "face": "ε-TaN(10-11)", "about": "Part of a network of reactions for the thermal atomic layer deposition of TaN on itself. The slab was cut from the crystal at rev-vdW-DF2's lattice (a = 5.210, c = 2.913 Å), and is 9.2 Å thick, with its lowest 58% of atoms held and N outermost. In rev-vdW-DF2 it had the lowest surface energy of 12 endings with the film's own formula, of 4 low-index faces that aren't polar, each in its smallest cell. In rev-vdW-DF2's tests of this slab with Cl, CO and an adatom, a finer k-mesh than the energies' moved an energy of adsorption by up to 0.02 eV (0.7%), a wider cell (where the site was the same) by 0.006 eV (0.3%), and more held layers by 0.03 eV (1.1%), where the percentages are of those energies' mean size. Vibrations are taken on a rigid slab, so by the reduced mass the stretch of a bond to one of its N, other than H's, can be a quarter or more too low. The film is taken to be this form of the crystal, though it may grow in another, or be amorphous.", "method": "Plane-wave PAW DFT. rev-vdW-DF2 made the structures and vibrations, from starts that learned potentials proposed, and r²SCAN+rVV10, optB88-vdW and RPBE are single points on those structures. optB88-vdW is close kin to rev-vdW-DF2, so their agreement shows little, and RPBE has no dispersion, so it binds large fragments too weakly. A star marks what is adsorbed. Each fragment is alone in its cell on a clean face, where a film that grows is crowded and rough. Energies are electronic, with no zero-point energy unless they say so. The slab is Ta48N48, with its lowest 56 atoms held, in a cell of 1.12 nm² by 27.5 Å, with a dipole correction. Its k-mesh is 2×2 shifted for structures and 3×3 shifted for energies, which are extrapolated from a Gaussian smearing of 0.2 eV. Each energy had a search for lower electronic states. rev-vdW-DF2's also tested for a magnet, and the other methods have spin only where it found one. Free molecules and solids were relaxed in rev-vdW-DF2 too, in cells and meshes of their own, and each method has one cutoff for them and the slab. Atoms count as bonded within 1.22 times the sum of their covalent radii plus 0.1 Å, and hollows of different stacking aren't told apart. Wavenumbers are with the slab held still, so by the reduced mass the stretch of a bond to one of its atoms is too low, by up to about half where that atom is much the lighter.", "search": "The learned potential PET-MAD relaxed 112 starts, which were made by docking it at random sites. It then tried 96 changes to the lowest. Another learned potential relaxed 144 more starts. DFT relaxed 5 of the proposed structures.", "known_errors": ["Against 9 binding energies of H, O and small molecules on Ru, Rh and Ir, derived from measurements, the mean absolute error was 0.33 eV (29% of the mean size) in rev-vdW-DF2, 0.49 (43%) in r²SCAN+rVV10, 0.33 (29%) in optB88-vdW and 0.29 (25%) in RPBE. In rev-vdW-DF2, all of them were too strong. RPBE's error is mostly that of NH₃ and two alkanes, which it binds too weakly or not at all. In rev-vdW-DF2, 7 differences between them of over 0.2 eV (0.61 on average) were 25% off, and 100% had the right sign. So rev-vdW-DF2 missed our pass mark (0.2 eV and 25%, with differences under 50% off and 85% right in sign). Trends between faces are barely tested. No measured case had a halogen, a precursor or a large ligand, or was on Mo or a compound.", "In all 26 whole reactions that were checked against tabulated enthalpies (of metal halides, carbonyls and RuO₄), all four methods put the way from the gaseous precursor to the film too far uphill, by a mean 1.6 to 1.9 eV a molecule (47% to 57% of the mean size). Their spread doesn't show this error, and how it's shared among the steps is unknown.", "A random 75 early fragments were searched again, about three times as hard and from another seed. In rev-vdW-DF2 that found a state over 0.1 eV lower (3% of a mean formation energy) in 6 of them, by at most 0.8 eV. The larger ones among them had had about 50 to 65 starts on PET-MAD, where later ones have 112."], "first_starts_that_became_something_else_on_PET-MAD": {"TaNBr2* + Br* + H*": 33, "TaNBr3* + H*": 26, "TaNBr2* + HBr*": 10, "Ta(NH)Br2* + Br*": 9, "others": 19}, "formation_energy_eV": {"reaction": "Ta(solid) + 3 HBr(g) + NH3(g) → Ta(HBr)NBr2* + 2.5 H2(g)", "rev-vdW-DF2": -5.67, "r²SCAN+rVV10": -6.07, "optB88-vdW": -6.04, "RPBE": -4.05, "range": "2.02 eV, 37% of their mean size (0.40 eV without RPBE)", "signs": "agree"}, "in_rev-vdW-DF2": {"bonded": "Ta to 1 N and 2 Ta; Br to 1 Ta (×2); N to 2 Ta", "bonds_to_the_slab_Å": {"Ta1–N(s)": [2.0], "Ta1–Ta(s)": [2.89, 3.09], "Br4–Ta(s)": [2.7], "Br5–Ta(s)": [2.94], "N6–Ta(s)": [2.1, 2.25]}, "own_bonds_Å": {"Ta1–Br2": 2.74, "Br2–H3": 1.47, "Ta1–Br4": 2.61, "Ta1–Br5": 2.71, "Ta1–N6": 1.85}, "bader_charge_e": -0.76, "bader_charges_e": {"Ta1": 1.86, "Br2": -0.13, "H3": 0.14, "Br4": -0.59, "Br5": -0.61, "N6": -1.43}, "work_function_eV": {"clean": 4.28, "with_it": 3.4}, "d_band_centre_of_the_bonded_atoms_when_clean_eV": 0.86, "largest_move_of_a_slab_atom_Å": 0.14, "wavenumbers_cm-1": "27 31 52 54 61 89 108 118 129 150 175 204 240 291 401 458 830 2151", "poses_and_their_eV_above_it_on_the_structures_mesh": [["Ta to 1 N and 2 Ta; Br to 1 Ta (×2); N to 2 Ta", 0.0], ["Ta to 2 N and 4 Ta; Br to 1 Ta; Br to 2 Ta; N to 2 Ta", 0.01]], "structure_Å": "Ta1 0.00 0.00 1.56; Br2 -0.23 0.80 4.16; H3 1.06 1.46 4.41; Br4 -1.78 -1.83 2.13; Br5 2.65 0.26 2.01; N6 -0.50 1.54 0.66; Ta(s) 0.12 0.59 -1.27; Ta(s) -1.12 -2.04 -0.48; N(s) 0.67 -1.10 0.03; Ta(s) 4.18 0.61 -0.48; Ta(s) -1.15 3.17 -0.49"}, "doubts": ["Some of these results are doubtful; see the notes after them."], "notes_on_the_results": {"doubts": ["In DFT 3 of its 5 starts didn't stay whole, and the lowest of those became Ta(NH)Br3*, so this minimum may be a high and short-lived one, whose energy is no guide to how strongly the face binds it."]}, "run_times": ["a search for a fragment's poses with the learned potential PET-MAD (102 atoms): 699 s on 16 vCPUs (AMD EPYC).", "relaxations with a learned potential, and not DFT (102 atoms): 36 s on one shared H100.", "rev-vdW-DF2 relaxation of a slab, 6 runs (96 to 102 atoms): 72 to 1,598 s each on 16 vCPUs (AMD EPYC, Intel Xeon).", "rev-vdW-DF2 single point on a slab, with a search for lower electronic states, 4 runs (96 to 102 atoms): 88 to 1,263 s each on 16 vCPUs (AMD EPYC, Intel Xeon).", "r²SCAN+rVV10 single point on a slab, with a search for lower electronic states, 2 runs (96 to 102 atoms): 280 to 610 s each on 16 vCPUs (AMD EPYC, Intel Xeon).", "optB88-vdW single point on a slab, with a search for lower electronic states, 2 runs (96 to 102 atoms): 116 to 127 s each on 16 vCPUs (AMD EPYC, Intel Xeon).", "RPBE single point on a slab, with a search for lower electronic states, 2 runs (96 to 102 atoms): 75 to 103 s each on 16 vCPUs (AMD EPYC, Intel Xeon).", "rev-vdW-DF2 force constants of an adsorbate by finite differences in the DFT code (102 atoms): 1,603 s on 16 vCPUs (Intel Xeon)."]}